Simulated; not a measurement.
{"formula": "Ti3VRh2", "space_group": "Cmmm", "property": "magnetic moments under pressure", "method": {"name": "r²SCAN, from cells of slightly less and more volume with the shape and atoms relaxed, at 0 K", "program": "dft", "known_error": "In our tests of r²SCAN on three strongly magnetic metals, the net moment's fall with pressure was within 12% of the measured one in two of them, but three times too small in YFe₂, and in 29 crystals whose d ln m/d ln V was 1 or more, another meta-GGA found no magnetic order in half, and typically differed by a factor of two in the rest."}, "notes": ["The remaining notes are on the crystal's structure and ground state.", "A non-collinear magnetic order, of which none was calculated, may be lower.", "r²SCAN can give a metal moments that are too large, or that the real one lacks, and can choose the wrong order."], "caution": "The crystal's structure or ground state is in some doubt; see the notes after the results.", "structure": {"cell": {"a": 4.399, "b": 13.145, "c": 3.049}, "sites": [["Ti", "2a", 0, 0, 0], ["Ti", "4i", 0, 0.3355, 0], ["V", "2c", 0.5, 0, 0.5], ["Rh", "4j", 0, 0.1676, 0.5]], "relaxed_in": "r²SCAN", "starting_structure": "a guess, made by putting other elements into another crystal's structure, and relaxing or resizing it with learned potentials"}, "values": {"log_moment_slope_with_log_volume": 4.28, "hydrostatic_bulk_modulus_GPa": 179}, "ground_state": {"method": "r²SCAN", "program": "dft", "energy_above_hull_meV_per_atom": 2, "magnetic_order": "antiferromagnetic"}, "notes_on_the_results": {"notes": ["With 2% less and more volume (steps of 0.02 in ln V), and the shape and atoms relaxed, in the same magnetic order, the pressure changes by +3.76 and −3.42 GPa, which is a bulk modulus of 179 GPa. Each 1% of volume changes a by 0.29%, b by 0.30% and c by 0.41%.", "The integral of the spin density's size, which is 0.26 μB per atom, changes by −8.17% when squeezed and by +8.96% when stretched, so d ln m/d ln V is 4.28.", "The remaining notes are on the crystal's structure and ground state.", "In its magnetic order, a distortion shifts atoms by up to 0.02 Å, which is averaged out in the structure that is given."]}, "run_times": {"this_property": ["r²SCAN relaxation in a fixed cell, 8 runs (24 atoms, 288 k-points, spin-polarised): from 65 s to 3.5 min (both of those: 4 steps) on 16 vCPUs, summing to 21 min."]}}